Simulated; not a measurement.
{"formula": "Ni2Mn3Cr(PO4)6", "space_group": "P1", "property": "effective masses", "method": {"name": "r²SCAN+U without spin–orbit coupling or phonons, as the bare bands' conductivity masses, averaged over each edge's carriers at 300 K", "program": "The DFT code and BoltzTraP2 26.3.1"}, "notes": ["A carrier's mass is the harmonic mean over directions.", "The distance to the next band is the least at one k-point, among the states within 0.1 eV of the edge.", "A density-of-states mass is that of one band with both spins which would hold as many carriers.", "The moments are held in their order, which a real crystal may have lost at 300 K. Another order, even of nearly the same energy, can halve or double a heavy mass.", "Values are capped at 50 mₑ. A heavier mass is only rough, and the interpolation's noise can make it far too light.", "These masses can depend strongly on the U, and with the same U two codes differed by a quarter in one of our tests. Real carriers in such a crystal may hop as small polarons, which are left out.", "Coordinates of k are in the reciprocal axes of the conventional cell.", "The remaining notes are on the crystal's structure and ground state.", "In our tests on oxides, the gap in r²SCAN with a U missed measured ones by 0.5 eV on average, and was about as often too wide as too narrow.", "r²SCAN+U can choose the wrong magnetic order, or give one to a crystal that really has none.", "With a U, an order of the d orbitals can distort a crystal far more than it really does."], "caution": "Some of these results are doubtful; see the notes after them.", "values": {"electron_mass_mₑ": 1.4, "electron_masses_by_direction_mₑ": {"at 2° from [11−1]": 0.71, "along [1−11]": 1.3, "along [1−1−1]": "over 50"}, "electron_density_of_states_mass_mₑ": 2.0, "effective_density_of_conduction_states_at_300_K_per_cm3": 7.1e+19, "conduction_bottom_at": "Γ", "distance_to_the_next_conduction_band_of_its_spin_eV": 0.39, "distance_to_the_conduction_bottom_of_the_other_spin_eV": 0.24, "hole_mass_mₑ": 3.2, "hole_masses_by_direction_mₑ": {"at 6° from [1−1−1]": 1.5, "at 6° from [1−11]": 4.4, "at 2° from [11−1]": 31}, "hole_density_of_states_mass_mₑ": 3.8, "effective_density_of_valence_states_at_300_K_per_cm3": 1.9e+20, "valence_top_at": "zone-boundary point k = (0.5, 0.5, 0.5)", "distance_to_the_next_valence_band_of_its_spin_eV": 0.83, "distance_to_the_valence_top_of_the_other_spin_eV": 0.28}, "structure": {"cell": {"a": 8.271, "b": 8.301, "c": 8.386, "alpha": 60.45, "beta": 61.02, "gamma": 61.19}, "sites": [["Ni", "1a", 0, 0, 0], ["Ni", "1a", 0.4994, 0.4993, 0.5037], ["Mn", "1a", 0.1351, 0.1425, 0.1471], ["Mn", "1a", 0.6396, 0.6427, 0.6433], ["Mn", "1a", 0.856, 0.8583, 0.8624], ["Cr", "1a", 0.3587, 0.3599, 0.3629], ["P", "1a", 0.0389, 0.751, 0.4663], ["P", "1a", 0.2481, 0.5422, 0.9614], ["P", "1a", 0.4592, 0.0369, 0.7501], ["P", "1a", 0.5413, 0.9569, 0.2513], ["P", "1a", 0.7475, 0.4609, 0.0409], ["P", "1a", 0.9505, 0.2511, 0.5499], ["O", "1a", 0.0472, 0.9178, 0.2666], ["O", "1a", 0.0815, 0.7437, 0.9423], ["O", "1a", 0.1134, 0.3098, 0.5149], ["O", "1a", 0.1919, 0.3776, 0.9928], ["O", "1a", 0.2399, 0.5915, 0.4498], ["O", "1a", 0.2607, 0.0417, 0.9069], ["O", "1a", 0.3066, 0.5115, 0.1202], ["O", "1a", 0.3808, 0.9831, 0.1949], ["O", "1a", 0.4087, 0.5673, 0.7575], ["O", "1a", 0.4494, 0.2399, 0.5902], ["O", "1a", 0.51, 0.119, 0.3062], ["O", "1a", 0.5099, 0.8839, 0.6683], ["O", "1a", 0.5642, 0.7521, 0.4167], ["O", "1a", 0.5887, 0.4483, 0.2407], ["O", "1a", 0.6166, 0.9924, 0.8259], ["O", "1a", 0.6724, 0.5096, 0.8835], ["O", "1a", 0.7443, 0.9362, 0.0869], ["O", "1a", 0.7462, 0.4137, 0.5771], ["O", "1a", 0.8237, 0.6167, 0.9995], ["O", "1a", 0.8817, 0.6779, 0.5049], ["O", "1a", 0.909, 0.2613, 0.0488], ["O", "1a", 0.9348, 0.0833, 0.7523], ["O", "1a", 0.9699, 0.1958, 0.3953], ["O", "1a", 0.997, 0.8183, 0.6256]], "relaxed_in": "r²SCAN+U (U = 2.4 eV on Ni, 1.7 eV on Mn and 1 eV on Cr)", "starting_structure": "a calculated one from the Materials Project"}, "ground_state": {"method": "r²SCAN+U", "program": "dft", "energy_above_hull_meV_per_atom": 30, "magnetic_order": "ferrimagnetic"}, "notes_on_the_results": {"notes": ["Electrons, whose edge lies at Γ: 0.71 mₑ at 2° from [11−1], 1.29 along [1−11] and 140 along [1−1−1], with a harmonic mean of 1.37. Their density-of-states mass, that of one band with both spins which would hold as many carriers as all their valleys do, is 2.00 mₑ. At the edge's own wavevector, the next band of its spin lies 0.67 eV higher. Among the states within 0.1 eV of the edge, that vertical distance falls to about 0.39 eV. The other spin's edge lies about 0.24 eV higher.", "The gap of these bands, 0.74 eV, is well under HSE06's, 2.06, but HSE06 can overstate the gaps of such compounds, so either may be the nearer.", "The remaining notes are on the crystal's structure and ground state.", "The crystal's relaxation began in space group R3 with 36 atoms in the primitive cell, and didn't keep that symmetry."], "on_the_method": {"known_error": "We have no test on magnets or on bands as narrow as its holes', whose masses depend strongly on the functional and the U, and whose real carriers often hop as small polarons."}}, "run_times": {"this_property": ["r²SCAN+U single point with band energies, 5 runs (36 atoms, 120 k-points, spin-polarised): from 2.4 min (bands at 63 k-points) to 6.1 min (bands at 320 k-points) on 16 vCPUs, summing to 24 min.", "BoltzTraP2, band interpolation and Boltzmann transport (36 atoms, 7 bands, 580 irreducible k-points): 6 s on 4 vCPUs (AMD EPYC).", "Together these used 6.4 vCPU-hours."]}}